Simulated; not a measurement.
{"material": "amorphous Mg₄₀Al₃₉Si₂₁ oxide", "family": "silicate glasses and oxynitrides", "design": {"base": "Si", "second": "Al", "second_percent": 39, "third": "Mg", "third_percent": 40, "fourth": null, "fourth_percent": 0, "nitrogen": 0}, "nominal_atomic_percent": {"Al": 16.22, "Mg": 16.63, "O": 58.42, "Si": 8.73}, "method": "One cell of this glass, which learned potentials quenched from the melt and DFT then relaxed. One cell's values scatter about the glass's. Springs kept the hot anions from pairing. So fast a quench leaves more disorder than a real glass has, and the composition may really crystallise or unmix. VASP then calculated the cells in r²SCAN+rVV10 at one k-point, without spin. A cell counts as relaxed if no force is over 0.15 eV/Å. A learned potential proposes how the ions follow a strain or a field, and directions in which it slides are pinned. That can leave one cell's modulus a fifth too high. The moduli are Voigt's averages, an upper bound. Neighbours are counted within 1.32 times the cation's usual distance to its three nearest anions, and their means are over the cations. The mean bond length averages each kind of bond's median. The formation energy is from the elements' crystals and molecules, whose runs had their own cutoff and k-meshes, with no correction. The electrons' responses are plain r²SCAN's. The spectrum is of independent electrons on a finer mesh, with the empty bands raised by HSE06's shift. Tauc's line is fitted where α is 30,000 to 200,000 per cm, and no gap is given where it ends well below the cells' lowest transitions. The index is at 633 nm, from ε∞ in a finite field, with that spectrum's dispersion.", "check_against_measurements": {"summary": "Against measurements on dense films and bulk glasses of oxides and oxynitrides, this method's mean error, and its root-mean-square error in a change, were: density 1% low and 5% (45 cases); Young's modulus 18% low and 21% (29 cases); index 1% high and 3% (34 cases); dielectric constant κ 3% low and 37% (76 cases); Tauc gap 13% low and 23% (31 cases, and 1 with no value). Over amorphous materials of all sorts, they were 1% high and 2% for 50 bond lengths, and 1% high and 13% for 53 coordination numbers. No formation energy or thermal conductivity was compared.", "properties": {"density": {"bar": "met", "least_change_taken_as_resolved": "12%"}, "Young's modulus": {"bar": "missed, with an error in a change of 21% (23% among films), against a bar of 11% and 64% for predicting no change", "least_change_taken_as_resolved": "26%"}, "refractive index": {"bar": "missed, with an error in a change of 4.1% among films, against a bar of 3.5% and 19% for predicting no change", "least_change_taken_as_resolved": "7%"}, "dielectric constant κ": {"bar": "missed, with an error in a change of 37% (45% among films), against a bar of 15% and 90% for predicting no change", "least_change_taken_as_resolved": "57%"}, "Tauc gap": {"bar": "missed, with an error in a change of 23%, against a bar of 9% and 39% for predicting no change", "least_change_taken_as_resolved": "26%"}, "mean bond length": {"bar": "missed, with an error in a change of 2.7% among films, against a bar of 2% and 22% for predicting no change", "least_change_taken_as_resolved": "4%"}, "mean coordination number": {"bar": "missed, with an error in a change of 13% (15% among films), against a bar of 10% and 69% for predicting no change", "least_change_taken_as_resolved": "17%"}}}, "atoms_in_the_cell": {"Al": 16, "Mg": 17, "O": 59, "Si": 9}, "density_g_per_cm3": 2.976, "youngs_modulus_gpa": 131.256, "mean_coordination": 4.571, "mean_bond_length_angstrom": 1.857, "formation_energy_ev_per_atom": -3.082, "static_dielectric_constant": 7.911, "refractive_index": 1.638, "tauc_gap_ev": 5.35, "bulk_modulus_gpa": 110.702, "shear_modulus_gpa": 50.39, "electronic_dielectric_constant": 2.643, "hse06_gap_between_levels_at_gamma_ev": 4.791, "failures": [], "structure_from_the_learned_potential": {"cubic_cell_side_angstrom": 10.456, "positions_angstrom": {"Al": [[8.677, 4.81, 3.177], [2.109, 6.131, 5.226], [4.896, 3.348, 2.757], [3.363, 3.655, 0.015], [2.58, 9.186, 5.635], [5.125, 5.761, 9.147], [0.585, 3.012, 1.498], [1.279, 1.423, 9.829], [6.553, 8.345, 9.534], [7.516, 0.159, 10.384], [5.218, 10.061, 6.712], [3.194, 5.816, 2.327], [7.238, 6.412, 6.928], [7.225, 6.032, 0.85], [5.912, 6.179, 3.603], [8.526, 9.123, 7.433]], "Mg": [[4.999, 8.509, 1.676], [7.164, 1.296, 5.938], [8.029, 2.021, 2.46], [10.134, 6.432, 6.995], [2.311, 3.795, 6.832], [7.199, 9.758, 3.046], [0.647, 1.127, 6.909], [6.364, 3.058, 10.431], [1.927, 6.318, 9.545], [3.944, 9.804, 9.632], [4.031, 7.12, 7.264], [10.216, 10.368, 1.942], [0.518, 3.816, 4.647], [0.534, 7.476, 3.514], [5.088, 4.399, 5.941], [9.45, 7.722, 9.631], [1.926, 1.597, 4.013]], "O": [[4.611, 2.629, 9.599], [1.367, 2.447, 5.731], [4.96, 7.578, 9.084], [3.283, 9.073, 0.853], [1.606, 7.821, 5.162], [4.546, 6.889, 2.711], [4.001, 1.973, 3.432], [6.895, 7.907, 3.552], [0.886, 8.188, 10.094], [8.924, 6.095, 0.34], [8.336, 9.422, 9.41], [2.332, 6.696, 1.032], [1.661, 9.907, 6.936], [8.978, 3.807, 9.445], [5.68, 5.71, 7.452], [9.404, 10.431, 6.271], [4.38, 0.513, 8.005], [3.871, 4.306, 1.592], [2.287, 2.264, 8.392], [0.102, 1.399, 0.803], [8.487, 5.147, 7.001], [0.175, 0.506, 3.836], [10.232, 8.47, 7.906], [0.884, 8.75, 2.117], [8.678, 2.534, 7.102], [5.047, 4.619, 3.96], [7.64, 1.732, 9.533], [7.165, 5.425, 2.493], [3.002, 10.347, 4.37], [6.722, 3.269, 5.851], [3.471, 5.082, 9.365], [4.208, 8.732, 6.232], [6.276, 5.018, 10.227], [6.679, 7.666, 0.725], [6.953, 6.186, 5.12], [5.885, 9.922, 10.185], [8.534, 7.688, 6.107], [8.976, 3.875, 4.707], [1.272, 3.114, 3.056], [8.027, 0.813, 4.198], [3.434, 5.586, 6.16], [10.29, 1.525, 8.69], [6.926, 9.953, 7.061], [1.884, 10.254, 9.349], [0.855, 5.197, 6.041], [4.171, 3.014, 6.937], [0.676, 4.476, 0.411], [5.291, 10.082, 2.86], [9.293, 6.421, 3.771], [6.284, 2.692, 1.888], [8.161, 0.192, 1.57], [2.207, 2.47, 0.486], [1.897, 5.847, 3.517], [2.366, 7.726, 8.162], [9.237, 3.557, 2.089], [9.103, 8.907, 4.0], [5.368, 0.645, 5.296], [0.08, 5.918, 8.854], [7.614, 7.457, 8.339]], "Si": [[8.163, 7.45, 4.486], [9.89, 5.007, 10.029], [8.93, 2.367, 8.73], [8.185, 3.819, 6.139], [1.889, 8.276, 0.949], [3.912, 2.077, 8.188], [4.473, 0.5, 3.928], [9.379, 10.413, 4.654], [1.333, 8.988, 8.359]]}}, "structure_relaxed_by_dft": {"cubic_cell_side_angstrom": 10.444, "positions_angstrom": {"Al": [[8.668, 4.801, 3.173], [2.103, 6.127, 5.211], [4.887, 3.345, 2.748], [3.352, 3.646, 0.01], [2.579, 9.17, 5.634], [5.113, 5.754, 9.142], [0.59, 3.012, 1.497], [1.272, 1.411, 9.825], [6.534, 8.329, 9.526], [7.51, 0.157, 10.366], [5.219, 10.044, 6.704], [3.187, 5.81, 2.315], [7.23, 6.408, 6.932], [7.215, 6.027, 0.855], [5.902, 6.175, 3.601], [8.525, 9.125, 7.43]], "Mg": [[4.994, 8.495, 1.681], [7.149, 1.297, 5.93], [8.026, 2.017, 2.454], [10.129, 6.439, 6.981], [2.313, 3.803, 6.816], [7.194, 9.745, 3.041], [0.673, 1.138, 6.915], [6.35, 3.053, 10.416], [1.914, 6.303, 9.531], [3.946, 9.811, 9.633], [4.023, 7.099, 7.256], [10.202, 10.353, 1.93], [0.515, 3.803, 4.642], [0.514, 7.482, 3.518], [5.083, 4.397, 5.931], [9.439, 7.715, 9.616], [1.927, 1.595, 4.01]], "O": [[4.599, 2.622, 9.584], [1.374, 2.447, 5.724], [4.944, 7.568, 9.079], [3.285, 9.077, 0.86], [1.595, 7.813, 5.159], [4.538, 6.879, 2.708], [3.997, 1.972, 3.427], [6.882, 7.901, 3.553], [0.888, 8.181, 10.075], [8.912, 6.093, 0.345], [8.348, 9.426, 9.39], [2.349, 6.693, 1.013], [1.662, 9.896, 6.928], [8.97, 3.798, 9.439], [5.672, 5.699, 7.45], [9.405, 10.427, 6.274], [4.376, 0.508, 7.99], [3.865, 4.303, 1.583], [2.274, 2.254, 8.378], [0.087, 1.405, 0.802], [8.483, 5.149, 6.994], [0.177, 0.511, 3.824], [10.221, 8.456, 7.892], [0.878, 8.737, 2.113], [8.681, 2.534, 7.095], [5.044, 4.61, 3.954], [7.622, 1.728, 9.515], [7.158, 5.422, 2.496], [2.996, 10.326, 4.363], [6.71, 3.264, 5.86], [3.461, 5.068, 9.342], [4.209, 8.714, 6.224], [6.265, 5.014, 10.22], [6.668, 7.66, 0.73], [6.936, 6.186, 5.126], [5.883, 9.909, 10.162], [8.509, 7.689, 6.113], [8.961, 3.862, 4.699], [1.281, 3.11, 3.055], [8.016, 0.811, 4.197], [3.431, 5.576, 6.14], [10.277, 1.508, 8.685], [6.927, 9.948, 7.052], [1.89, 10.237, 9.337], [0.854, 5.19, 6.03], [4.164, 3.011, 6.919], [0.684, 4.479, 0.412], [5.288, 10.069, 2.852], [9.281, 6.403, 3.777], [6.279, 2.684, 1.883], [8.154, 0.184, 1.564], [2.201, 2.459, 0.485], [1.891, 5.853, 3.503], [2.352, 7.694, 8.132], [9.233, 3.554, 2.084], [9.1, 8.892, 4.005], [5.362, 0.64, 5.289], [0.07, 5.914, 8.837], [7.601, 7.448, 8.347]], "Si": [[8.149, 7.437, 4.492], [9.877, 5.004, 10.019], [8.92, 2.357, 8.723], [8.178, 3.817, 6.138], [1.892, 8.271, 0.945], [3.901, 2.072, 8.169], [4.467, 0.498, 3.92], [9.375, 10.403, 4.655], [1.333, 8.969, 8.345]]}}, "run_times": ["melt and quench on the learned potential PET-MAD-S 1.6 (with VASP's single points, to correct its pressure), 6 runs (96 to 101 atoms): 4,959 to 6,623 s each on 4 vCPUs (AMD EPYC).", "r²SCAN+rVV10 relaxation in VASP, 6 runs (96 to 101 atoms): 188 to 387 s each on 16 vCPUs (AMD EPYC, Intel Xeon).", "r²SCAN response to a field in VASP, 4 runs (98 to 101 atoms): 632 to 1,093 s each on 16 vCPUs (AMD EPYC).", "r²SCAN+rVV10 force constants in VASP, 4 runs (98 to 101 atoms): 436 to 719 s each on 16 vCPUs (AMD EPYC).", "r²SCAN+rVV10 elastic constants in VASP, 6 runs (96 to 101 atoms): 551 to 1,120 s each on 16 vCPUs (AMD EPYC, Intel Xeon).", "HSE06 levels in VASP, 4 runs (98 to 101 atoms): 81 to 141 s each on 16 vCPUs (AMD EPYC).", "r²SCAN optical spectrum in VASP, 4 runs (98 to 101 atoms): 276 to 647 s each on 16 vCPUs (AMD EPYC, Intel Xeon)."]}